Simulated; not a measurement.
{"material": "amorphous SiO₂/largely crystalline HfO₂ with an oxide layer of 50% In and 50% Th", "family": "dipole layers between amorphous silica and largely crystalline hafnia", "design": {"dopant": "Th", "codopant": "In", "share": 50}, "added_cations_1e14_per_cm2": {"In": 3.63, "Th": 3.63}, "method": "Learned potentials made this structure. NEP89 quenched the two films, and PET-MAD relaxed them, and then, with every mass set to 25 u, melted the middle of the stack at 5000 K, held it at 3200 K for 4.5 ps, cooled it to 1400 K in 9 ps and then to 100 K, and relaxed it. r²SCAN at 500 eV (PAW, Γ point, dipole correction) then relaxed it for up to 12 steps, towards 0.12 eV/Å. Atoms tagged 0 stayed where the potentials put them, and those tagged 2 moved as one body. The undoped stacks' and crystalline oxides' values were calculated beforehand in the DFT code, with the same PAW files. A threshold shift is the vacuum step of a blank, which is the same stack with a layer of HfO₂, less this stack's.", "check_against_measurements": "This method missed its check: for six elements, differences between mean shifts were 0.32 V off, where 0.25 was allowed and predicting no change gives 0.44. That supports a large change's direction, and not its size. The other quantities are unchecked. No measured shift was compared for In. No measured shift was compared for Th.", "limits": "There is no silicon channel, gate metal or fixed charge, and the layer was put at the interface by hand. The potentials have no explicit long-range electrostatics. PET-MAD's energies favour large dipoles more than r²SCAN's do, so it probably exaggerates differences between layers. The slab's free faces can set its gap. The melt's height is fixed by an assumed volume for each oxide, which the added thickness mostly repeats.", "note": "This is one small glass. Its step scatters from glass to glass by 0.6 to 1.2 V, depending on the layer, so only the mean of many is a prediction. A state's shares are as the DFT code divides it among the atoms, and another division would give other shares.", "zero_of_the_shifts": "The blank only adds HfO₂ to HfO₂, which should shift nothing, yet its vacuum step lies 0.26 ± 0.05 V from that of the stack with no layer, for an unknown cause. So the zero of these shifts is unsure by about that much, and those from the blank were mostly more negative than the measured ones. This layer's mean shift is negative from the blank and positive from the stack with no layer, so the calculation doesn't show which way it moves a threshold.", "threshold_shift_of_all_cells_V": {"mean": -0.2, "standard_error": 0.065, "cells": 126, "mean_from_the_stack_with_no_layer": 0.063}, "r2SCAN": {"vacuum_step_hafnia_less_silica_eV": -1.714, "slab_gap_eV": 3.8, "highest_filled_state_shares": {"Si": 0.0, "O": 0.95, "Hf": 0.03, "Th": 0.0, "In": 0.01}, "lowest_empty_state_shares": {"Si": 0.03, "O": 0.56, "Hf": 0.09, "Th": 0.04, "In": 0.28}, "threshold_shift_V": -0.119, "largest_force_left_eV_per_angstrom": 0.086, "dopants": {"In": {"effective_coordination_number": 4.58, "oxygen_bond_angstrom": 2.119, "share_of_its_oxygens_on_Si": 0.5, "share_of_its_oxygens_on_Hf": 0.56}, "Th": {"effective_coordination_number": 5.43, "oxygen_bond_angstrom": 2.335, "share_of_its_oxygens_on_Si": 0.7, "share_of_its_oxygens_on_Hf": 0.25}}, "Si_O_Si_bridges": 39, "oxygens_on_one_Si": 18, "O_O_bonds": 0}, "structure_from_the_learned_potentials": {"cell_angstrom": [10.5, 10.5, 29.0], "elements": "Si O O O O Si O Si O O O O O O O O Si O O O O Si Si O Si Si Si Si O O O O O O O O O Si O O O Si Si O O O Si O Si Si Si Si O O Si O O O O O O O Si Si O O Si Si O Si O O Hf O O O Hf O O Hf O Hf Hf Hf O O O Hf Hf Hf O O O O O O O O O O O Hf O Hf Hf O O O Hf Hf O Hf O Hf O O O O O Hf Hf O O O O O Hf O O O O Hf Hf O Hf O O O O O O O Hf Hf Th O In O O O O Th O Th O O O In In O O Th O O In O", "tags": "1111100110011010000000000111011101111111110010011001101101101011000000012121111111212112121212121221222211211111112122222122211122122111222212221111111111111111111111", "positions_angstrom": [[10.376, 7.149, 14.067], [2.029, 3.197, 13.584], [8.797, 8.765, 10.294], [0.427, 7.184, 10.928], [4.105, 0.157, 10.209], [8.188, 0.898, 6.65], [1.486, 5.811, 5.001], [2.726, 0.575, 10.977], [10.451, 5.612, 14.53], [5.612, 6.841, 6.998], [10.018, 4.666, 8.261], [8.306, 3.558, 10.256], [5.813, 7.618, 12.644], [2.063, 1.444, 7.621], [8.553, 6.135, 10.745], [3.98, 1.221, 5.673], [5.26, 0.381, 6.244], [0.76, 6.857, 7.317], [5.217, 0.581, 7.844], [10.128, 4.132, 5.754], [8.543, 2.496, 6.977], [6.962, 6.324, 7.796], [1.515, 7.2, 5.911], [6.756, 0.891, 5.838], [4.861, 9.972, 8.952], [1.811, 6.327, 10.899], [9.525, 2.431, 10.508], [8.83, 0.818, 12.989], [9.312, 0.175, 5.676], [2.576, 2.211, 11.221], [6.372, 5.019, 11.708], [2.99, 7.317, 11.323], [3.102, 7.544, 6.124], [9.266, 7.528, 12.805], [2.652, 10.342, 12.424], [1.345, 7.752, 13.789], [6.284, 9.435, 9.575], [8.664, 1.834, 15.581], [1.603, 0.058, 9.898], [10.27, 1.701, 9.198], [6.637, 5.443, 9.143], [5.244, 8.059, 16.739], [1.259, 4.335, 5.715], [4.125, 8.691, 8.259], [1.845, 5.72, 9.414], [7.865, 5.227, 6.931], [2.407, 1.551, 5.991], [9.52, 8.037, 15.163], [5.785, 5.978, 12.914], [0.943, 5.465, 8.138], [9.067, 4.085, 7.01], [7.773, 9.133, 9.018], [6.5, 9.165, 16.679], [0.387, 9.993, 7.54], [9.36, 7.461, 11.142], [10.09, 2.614, 15.81], [1.448, 0.438, 5.295], [8.811, 1.297, 11.433], [1.938, 4.966, 11.791], [7.754, 7.709, 8.229], [0.16, 3.134, 11.453], [8.077, 10.421, 7.995], [7.468, 4.975, 10.473], [1.684, 3.378, 11.972], [0.643, 8.482, 5.358], [5.111, 9.277, 5.919], [0.287, 9.986, 5.917], [4.492, 8.036, 6.802], [2.027, 2.975, 5.257], [0.948, 0.635, 8.542], [1.867, 4.512, 7.218], [6.862, 5.94, 14.159], [8.459, 9.709, 22.46], [4.977, 3.638, 15.373], [4.579, 9.702, 23.946], [6.253, 1.007, 18.227], [10.201, 0.947, 19.914], [6.844, 7.9, 18.908], [8.806, 0.987, 18.484], [2.266, 6.048, 18.282], [1.653, 9.962, 16.317], [5.055, 7.91, 19.928], [0.625, 0.948, 23.557], [2.296, 9.753, 18.531], [7.344, 0.96, 22.177], [8.777, 6.262, 20.171], [1.102, 0.923, 18.367], [5.876, 0.955, 23.571], [7.442, 6.01, 18.566], [3.216, 6.193, 22.466], [3.51, 9.674, 20.239], [1.77, 9.695, 23.985], [6.279, 4.271, 18.22], [4.579, 6.197, 23.948], [3.52, 6.373, 20.053], [1.771, 6.193, 23.985], [8.256, 5.829, 16.605], [7.024, 6.209, 23.998], [1.774, 2.694, 23.984], [0.8, 6.146, 19.887], [4.629, 4.453, 21.983], [0.627, 7.946, 23.562], [4.625, 0.95, 21.985], [0.626, 4.446, 23.56], [2.226, 2.676, 18.463], [0.796, 2.774, 19.997], [4.582, 2.705, 23.94], [6.034, 2.671, 20.144], [7.549, 2.641, 18.72], [10.263, 7.976, 19.827], [3.894, 0.5, 14.824], [4.886, 0.952, 19.901], [2.66, 2.542, 16.342], [10.181, 4.458, 19.887], [9.872, 0.96, 21.973], [3.454, 2.615, 20.275], [9.876, 7.954, 21.978], [4.629, 7.945, 21.988], [9.829, 9.709, 23.931], [5.876, 4.455, 23.573], [8.462, 6.209, 22.466], [1.377, 7.958, 18.263], [7.347, 7.957, 22.18], [7.025, 2.706, 23.993], [7.022, 9.707, 23.99], [8.774, 9.693, 20.355], [4.859, 4.381, 19.852], [6.043, 9.805, 20.111], [2.098, 0.945, 22.169], [9.83, 6.204, 23.939], [8.762, 2.693, 20.393], [8.46, 2.71, 22.462], [3.215, 9.696, 22.467], [0.847, 9.678, 20.074], [7.515, 9.787, 18.627], [8.189, 1.955, 14.011], [9.874, 4.457, 21.977], [2.102, 7.944, 22.176], [7.346, 4.462, 22.182], [2.098, 4.445, 22.171], [3.495, 4.338, 18.389], [9.832, 2.705, 23.933], [5.878, 7.953, 23.575], [3.214, 2.697, 22.462], [1.689, 1.097, 14.679], [5.759, 6.541, 17.024], [10.216, 9.395, 16.543], [4.796, 8.176, 15.177], [4.179, 8.418, 17.966], [8.848, 4.256, 18.415], [9.235, 8.551, 18.135], [7.302, 8.366, 14.378], [3.662, 0.986, 18.219], [4.934, 1.596, 16.267], [4.258, 5.725, 13.448], [6.003, 6.015, 20.118], [8.735, 0.241, 15.933], [6.539, 4.83, 15.919], [3.127, 4.568, 14.915], [10.354, 0.575, 13.512], [0.917, 4.433, 17.976], [3.44, 8.233, 13.251], [7.479, 2.631, 16.432], [2.523, 5.934, 16.302], [9.998, 4.666, 16.326], [7.846, 10.026, 13.167]]}, "structure_after_r2SCAN": {"cell_angstrom": [10.5, 10.5, 29.0], "elements": "Si O O O O Si O Si O O O O O O O O Si O O O O Si Si O Si Si Si Si O O O O O O O O O Si O O O Si Si O O O Si O Si Si Si Si O O Si O O O O O O O Si Si O O Si Si O Si O O Hf O O O Hf O O Hf O Hf Hf Hf O O O Hf Hf Hf O O O O O O O O O O O Hf O Hf Hf O O O Hf Hf O Hf O Hf O O O O O Hf Hf O O O O O Hf O O O O Hf Hf O Hf O O O O O O O Hf Hf Th O In O O O O Th O Th O O O In In O O Th O O In O", "tags": "1111100110011010000000000111011101111111110010011001101101101011000000012121111111212112121212121221222211211111112122222122211122122111222212221111111111111111111111", "positions_angstrom": [[10.501, 7.057, 13.866], [2.047, 3.161, 13.411], [8.818, 8.762, 10.244], [0.455, 7.177, 10.725], [4.107, 0.171, 10.197], [8.188, 0.898, 6.65], [1.486, 5.811, 5.001], [2.713, 0.636, 10.892], [10.579, 5.511, 14.29], [5.612, 6.841, 6.998], [10.018, 4.666, 8.261], [8.301, 3.518, 10.139], [5.855, 7.568, 12.435], [2.063, 1.444, 7.621], [8.564, 6.102, 10.62], [3.98, 1.221, 5.673], [5.26, 0.381, 6.244], [0.76, 6.857, 7.317], [5.217, 0.581, 7.844], [10.128, 4.132, 5.754], [8.543, 2.496, 6.977], [6.962, 6.324, 7.796], [1.515, 7.2, 5.911], [6.756, 0.891, 5.838], [4.861, 9.972, 8.952], [1.856, 6.352, 10.796], [9.522, 2.418, 10.406], [8.854, 0.687, 12.786], [9.312, 0.175, 5.676], [2.555, 2.275, 11.027], [6.384, 4.924, 11.591], [3.039, 7.354, 11.155], [3.102, 7.544, 6.124], [9.35, 7.433, 12.654], [2.614, 10.438, 12.344], [1.442, 7.699, 13.566], [6.281, 9.435, 9.578], [8.743, 1.73, 15.339], [1.588, 0.034, 9.88], [10.294, 1.721, 9.112], [6.601, 5.42, 9.098], [5.315, 7.999, 16.485], [1.259, 4.335, 5.715], [4.125, 8.691, 8.259], [1.931, 5.674, 9.352], [7.865, 5.227, 6.931], [2.407, 1.551, 5.991], [9.646, 7.912, 14.98], [5.789, 5.94, 12.728], [0.943, 5.465, 8.138], [9.067, 4.085, 7.01], [7.768, 9.138, 9.004], [6.554, 9.119, 16.416], [0.387, 9.993, 7.54], [9.396, 7.42, 10.996], [10.174, 2.498, 15.541], [1.448, 0.438, 5.295], [8.83, 1.224, 11.255], [1.908, 5.01, 11.726], [7.754, 7.709, 8.229], [0.129, 3.14, 11.368], [8.077, 10.421, 7.995], [7.481, 4.929, 10.376], [1.663, 3.416, 11.828], [0.643, 8.482, 5.358], [5.111, 9.277, 5.919], [0.287, 9.986, 5.917], [4.492, 8.036, 6.802], [2.027, 2.975, 5.257], [0.948, 0.635, 8.542], [1.867, 4.512, 7.218], [6.892, 5.89, 13.949], [8.58, 9.658, 22.14], [5.062, 3.555, 15.067], [4.7, 9.651, 23.626], [6.354, 0.964, 17.926], [10.318, 0.903, 19.6], [6.948, 7.855, 18.624], [8.907, 0.938, 18.196], [2.371, 6.001, 18.0], [1.759, 9.879, 16.044], [5.172, 7.856, 19.634], [0.746, 0.896, 23.237], [2.39, 9.701, 18.227], [7.465, 0.909, 21.857], [8.89, 6.208, 19.865], [1.201, 0.882, 18.052], [5.997, 0.904, 23.251], [7.55, 5.981, 18.262], [3.338, 6.142, 22.146], [3.622, 9.634, 19.938], [1.891, 9.644, 23.664], [6.382, 4.216, 17.919], [4.7, 6.145, 23.628], [3.637, 6.313, 19.766], [1.892, 6.141, 23.665], [8.332, 5.757, 16.302], [7.145, 6.157, 23.678], [1.895, 2.642, 23.664], [0.911, 6.088, 19.591], [4.75, 4.401, 21.663], [0.748, 7.894, 23.242], [4.746, 0.899, 21.665], [0.747, 4.394, 23.24], [2.339, 2.626, 18.147], [0.915, 2.726, 19.687], [4.703, 2.653, 23.62], [6.146, 2.618, 19.85], [7.65, 2.59, 18.429], [10.371, 7.92, 19.518], [3.971, 0.37, 14.572], [4.988, 0.896, 19.583], [2.774, 2.496, 16.046], [10.294, 4.402, 19.574], [9.993, 0.908, 21.653], [3.569, 2.554, 19.956], [9.997, 7.902, 21.658], [4.75, 7.893, 21.668], [9.95, 9.657, 23.611], [5.997, 4.404, 23.253], [8.583, 6.157, 22.146], [1.461, 7.904, 17.966], [7.468, 7.905, 21.86], [7.146, 2.655, 23.673], [7.143, 9.655, 23.67], [8.892, 9.636, 20.04], [4.974, 4.327, 19.539], [6.159, 9.76, 19.806], [2.219, 0.894, 21.849], [9.951, 6.152, 23.619], [8.882, 2.65, 20.081], [8.581, 2.658, 22.142], [3.336, 9.645, 22.147], [0.954, 9.631, 19.758], [7.616, 9.736, 18.319], [8.222, 1.843, 13.789], [9.995, 4.406, 21.657], [2.224, 7.892, 21.856], [7.468, 4.411, 21.862], [2.22, 4.393, 21.851], [3.601, 4.288, 18.09], [9.953, 2.654, 23.613], [5.999, 7.901, 23.255], [3.336, 2.645, 22.142], [1.738, 1.046, 14.428], [5.855, 6.492, 16.767], [10.331, 9.323, 16.281], [4.849, 8.106, 14.944], [4.256, 8.354, 17.705], [8.959, 4.199, 18.103], [9.309, 8.459, 17.837], [7.421, 8.224, 14.183], [3.764, 0.915, 17.899], [5.05, 1.492, 15.95], [4.27, 5.708, 13.254], [6.118, 5.957, 19.809], [8.788, 0.139, 15.716], [6.599, 4.741, 15.674], [3.192, 4.511, 14.698], [10.366, 0.428, 13.318], [1.026, 4.374, 17.668], [3.536, 8.276, 13.06], [7.583, 2.57, 16.175], [2.639, 5.926, 16.048], [10.066, 4.559, 16.052], [7.856, 9.913, 12.953]]}, "run_times": ["melt and quench of 2 cells with the learned potential PET-MAD, 64 runs (166 atoms): 2,127 to 7,478 s each on 4 vCPUs (AMD EPYC, Intel Xeon).", "r²SCAN relaxation, 128 runs (166 atoms): 109 to 1,569 s each on 16 vCPUs (AMD EPYC, Intel Xeon).", "HSE06 single point, 4 runs (166 atoms): 486 to 1,029 s each on 16 vCPUs (AMD EPYC, Intel Xeon)."]}